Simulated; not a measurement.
{"step": "CH3C(C)CC(CH3)CHO* → CH3C(C)CC(CH3)CO* + H*", "face": "Ru(10-11)", "about": "Part of a network of reactions for the thermal atomic layer deposition of Ru on itself. The slab was cut from the crystal at rev-vdW-DF2's lattice (a = 2.711, c = 4.276 Å), and is 6.5 Å thick, with its lowest 50% of atoms held. In rev-vdW-DF2 its surface energy is 10% above that of the lowest face that was tried, (0001). In rev-vdW-DF2's tests of this slab with Cl, CO and an adatom, a finer k-mesh than the energies' moved an energy of adsorption by up to 0.02 eV (1.0%), a wider cell (where the site was the same) by 0.008 eV (0.4%), and more held layers by 0.09 eV (4.8%), where the percentages are of those energies' mean size.", "method": "Plane-wave PAW DFT in our DFT code. rev-vdW-DF2 made the structures and vibrations, from starts that learned potentials proposed, and r²SCAN+rVV10, optB88-vdW and RPBE are single points on those structures. optB88-vdW is close kin to rev-vdW-DF2, so their agreement shows little, and RPBE has no dispersion, so it binds large fragments too weakly. A star marks what is adsorbed. Each fragment is alone in its cell on a clean face, where a film that grows is crowded and rough. Energies are electronic, with no zero-point energy unless they say so. The slab is Ru56, with its lowest 28 atoms held, in a cell of 0.93 nm² by 25 Å, with a dipole correction. Its k-mesh is 2×2 shifted for structures and 3×3 for energies, which are extrapolated from a Gaussian smearing of 0.2 eV. Each energy had a search for lower electronic states. rev-vdW-DF2's also tested for a magnet, and the other methods have spin only where it found one. Wavenumbers are with the slab held still, so by the reduced mass the stretch of a bond to one of its atoms is too low, by up to about half where that atom is much the lighter. Reactants and products are each at their lowest found, and apart, from runs that aren't among those timed here. Atoms count as bonded within 1.22 times the sum of their covalent radii plus 0.1 Å, and hollows of different stacking aren't told apart.", "search": "The learned potential PET-MAD began 18 scans and 40 guesses with the bonds half made, and refined the lowest, which it also tried at 24 other places. Another learned potential climbed from 32 copies of the lowest tops. DFT tried 2 of the lowest paths, and a lower one may exist. Moves between sites and conformers are taken to be faster than the step. One calculator jumped between all these structures, which is the likely cause of any warning on its trajectory's energy.", "known_errors": ["Against 15 barriers of small molecules on Ru, Rh, Ir and NiAl, derived from measurements (three are those of functionals that match molecular beams, one of them RPBE), the mean absolute error was 0.41 eV (46% of the mean size) in rev-vdW-DF2, 0.50 (55%) in r²SCAN+rVV10, 0.35 (39%) in optB88-vdW and 0.16 (18%) in RPBE. On average rev-vdW-DF2 put the 7 from the gas 0.56 eV (77%) too low, the 5 splittings on the surface 0.29 eV (31%) too low and the 3 recombinations 0.28 eV (22%) too high. In rev-vdW-DF2, 29 differences between them of over 0.2 eV (0.87 on average) were 58% off, and 86% had the right sign. So rev-vdW-DF2 missed our pass mark (0.2 eV and 25%, with differences under 50% off and 85% right in sign). RPBE met it. Trends between faces are barely tested. No measured case had a halogen, a precursor or a large ligand, or was on Mo or a silicide.", "A random 162 steps were searched again on PET-MAD alone, about three times as hard and from another seed. In rev-vdW-DF2 its top was over 0.1 eV lower (about 14% of a typical barrier) in 24, and that much higher in 11. Only 10 of the lower ones were converged saddles that lead to the products, and those were at most 0.5 eV lower.", "As a test of the program alone, VASP made r²SCAN+rVV10 single points on the same structures for 1099 steps of smaller fragments without spin. Its barriers differed from our DFT code's by a mean 0.004 eV (0.6% of their mean size), and by at most 0.03."], "outcome": "The top is a saddle that was converged on DFT's forces, with a negative curvature along its mode. DFT relaxations from its two sides gave the structures before and after it. Those could stop at 0.05 eV/Å, so either may be a shelf and no true minimum.", "top_above_the_reactants_eV": {"rev-vdW-DF2": 0.15, "r²SCAN+rVV10": 0.14, "optB88-vdW": 0.18, "RPBE": 0.16, "range": "0.04 eV, 25% of their mean size (0.04 eV without RPBE)"}, "reaction_energy_eV": {"rev-vdW-DF2": -0.5, "r²SCAN+rVV10": -0.56, "optB88-vdW": -0.48, "RPBE": -0.51, "range": "0.08 eV, 16% of their mean size (0.08 eV without RPBE)", "signs": "agree"}, "rates": {"about": "By transition-state theory, at kT/h over the highest in free energy of the top and the two sides, with no tunnelling, diffusion or count of equivalent paths. Where two fragments meet, a constant is per site, and is to be multiplied by both coverages. The adsorbate's atoms vibrate harmonically on a rigid slab, with imaginary modes and those under 50 cm⁻¹ raised to that, which understates the entropy of what is loosely bound.", "°C": [200, 300, 400], "forward": {"rev-vdW-DF2_zero_point_change_to_the_top_eV": -0.11, "rev-vdW-DF2_prefactor_over_the_top_at_300_°C_per_s": "1.1e+13", "log10_rate_constant_per_s": {"rev-vdW-DF2": [12.5, 12.7, 12.8], "r²SCAN+rVV10": [12.6, 12.7, 12.8], "optB88-vdW": [12.2, 12.4, 12.6], "RPBE": [12.4, 12.6, 12.7], "range": [0.4, 0.3, 0.2], "range_without_RPBE": [0.4, 0.3, 0.2]}}, "backward": {"rev-vdW-DF2_zero_point_change_to_the_top_eV": -0.01, "rev-vdW-DF2_prefactor_over_the_top_at_300_°C_per_s": "8.5e+12", "log10_rate_constant_per_s": {"rev-vdW-DF2": [6.1, 7.3, 8.2], "r²SCAN+rVV10": [5.6, 6.9, 7.8], "optB88-vdW": [6.0, 7.3, 8.2], "RPBE": [5.9, 7.2, 8.1], "range": [0.5, 0.4, 0.4], "range_without_RPBE": [0.5, 0.4, 0.4]}}}, "in_rev-vdW-DF2": {"apart": {"CH3C(C)CC(CH3)CHO*": "C to 4 Ru; C to 1 Ru (×2); C to 3 Ru; C to 2 Ru; H to 1 Ru; O to 2 Ru", "CH3C(C)CC(CH3)CO*": "C to 4 Ru; C to 1 Ru (×2); C to 3 Ru; C to 2 Ru; O to 2 Ru", "H*": "H to 3 Ru"}, "along_the_path": {"before": {"eV_against_the_top_on_the_structures_mesh": -0.16, "parting_C13–H14_Å": 1.17, "bonded": "C to 4 Ru; C to 1 Ru (×2); C to 3 Ru; C to 2 Ru; H to 1 Ru; O to 2 Ru"}, "top": {"eV_against_the_top_on_the_structures_mesh": 0.0, "parting_C13–H14_Å": 1.53, "bonded": "C to 4 Ru; C to 1 Ru (×2); C to 3 Ru; C to 2 Ru; H to 1 Ru; O to 2 Ru"}, "after": {"eV_against_the_top_on_the_structures_mesh": -0.65, "parting_C13–H14_Å": 2.96, "bonded": "C to 4 Ru; C to 1 Ru (×2); C to 3 Ru; C to 2 Ru; H to 3 Ru; O to 2 Ru"}}, "at_the_top": {"bonds_to_the_slab_Å": {"C1–Ru(s)": [2.12, 2.14, 2.14, 2.17], "C2–Ru(s)": [2.24], "C7–Ru(s)": [2.03, 2.37, 2.48], "C8–Ru(s)": [2.25], "C13–Ru(s)": [2.11, 2.19], "H14–Ru(s)": [1.68], "O15–Ru(s)": [2.12, 2.16]}, "own_bonds_Å": {"C1–C2": 1.47, "C2–C3": 1.5, "C2–C7": 1.45, "C7–C8": 1.43, "C8–C9": 1.5, "C8–C13": 1.45, "C13–O15": 1.36}, "bader_charge_e": -1.46, "bader_charges_e": {"C1": -0.56, "C2": -0.04, "C3": 0.03, "C7": -0.28, "C8": -0.04, "C9": 0.03, "C13": 0.33, "O15": -1.02}, "work_function_eV": {"clean": 5.2, "with_it": 4.37}, "d_band_centre_of_the_bonded_atoms_when_clean_eV": -1.38, "largest_move_of_a_slab_atom_Å": 0.12, "wavenumbers_cm-1": "785i 99 120 143 156 171 222 260 278 300 324 370 394 401 435 469 491 545 569 604 713 806 867 936 986 996 1003 1061 1172 1238 1284 1344 1350 1404 1417 1423 1427 1436 1770 2921 2925 2989 2992 3024 3028", "structure_Å": "C1 0.00 0.00 0.89; C2 -0.94 0.33 1.96; C3 -0.60 1.01 3.25; H4 0.30 1.63 3.12; H5 -0.39 0.26 4.03; H6 -1.42 1.65 3.61; C7 -2.15 -0.38 1.59; C8 -3.51 -0.41 2.00; C9 -4.09 0.47 3.08; H10 -5.19 0.43 3.07; H11 -3.75 0.12 4.07; H12 -3.77 1.51 2.95; C13 -4.30 -1.41 1.31; H14 -3.66 -2.79 1.50; O15 -5.65 -1.44 1.52; Ru(s) 1.20 -1.36 -0.25; Ru(s) 1.28 1.29 -0.24; Ru(s) -1.39 -1.43 0.02; Ru(s) -1.36 1.40 0.05; Ru(s) -3.64 0.02 -0.21; Ru(s) -3.67 -2.77 -0.18; Ru(s) -6.28 0.02 0.07; Ru(s) -6.35 -2.81 0.06"}}, "run_times": ["a search for a fragment's poses with the learned potential PET-MAD (71 atoms): 495 s on 16 vCPUs (AMD EPYC).", "a search for a step's saddles with the learned potential PET-MAD (71 atoms): 1,055 s on 16 vCPUs (Intel Xeon).", "rev-vdW-DF2 search for a saddle and its ends in our DFT code, with the learned potential PET-MAD choosing the steps, 2 runs (71 atoms): 626 to 817 s each on 16 vCPUs (Intel Xeon).", "rev-vdW-DF2 relaxation of a slab in our DFT code (56 atoms): 27 s on 16 vCPUs (AMD EPYC).", "rev-vdW-DF2 single point on a slab in our DFT code, with a search for lower electronic states, 3 runs (56 to 71 atoms): 19 to 873 s each on 16 vCPUs (AMD EPYC, Intel Xeon).", "r²SCAN+rVV10 single point on a slab in our DFT code, with a search for lower electronic states, 2 runs (56 to 71 atoms): 107 to 178 s each on 16 vCPUs (AMD EPYC).", "optB88-vdW single point on a slab in our DFT code, with a search for lower electronic states, 2 runs (56 to 71 atoms): 45 to 68 s each on 16 vCPUs (AMD EPYC, Intel Xeon).", "RPBE single point on a slab in our DFT code, with a search for lower electronic states, 2 runs (56 to 71 atoms): 29 to 43 s each on 16 vCPUs (AMD EPYC).", "searches for saddles and their ends with a learned potential, and not DFT (71 atoms): 18 s on one shared H100.", "rev-vdW-DF2 force constants of an adsorbate by finite differences in our DFT code, 3 runs (71 atoms): 322 to 780 s each on 16 vCPUs (AMD EPYC, Intel Xeon)."]}